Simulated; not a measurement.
{"formula": "Ba3Cu2HgO6", "space_group": "P4/mmm", "property": "magnetic ground state among collinear orders", "method": {"name": "r²SCAN", "program": "dft", "known_error": "On insulators without a U in our tests, it told rightly whether a magnet has a net moment or is an antiferromagnet in 124 of 135, missed measured ordered moments by 0.4 μB on average, and gave an order to 9 of 22 that really have none. Its competing phases and elements may have used any of our builds. Put on one zero, their energies agreed within 0.13 meV per atom in nine of ten, but about one magnetic run in fifty ended in another state."}, "notes": ["The moments are spins alone, and a site's is that within a sphere whose radius is about 0.4 of its atom's shortest bond.", "The values with spin–orbit coupling rest on a further run, with no atom moved and the spins started along c. All the others leave it out.", "r²SCAN binds monovalent Cu in oxides too weakly against divalent Cu and the metal, by about 0.1 eV for each Cu atom in our test against measurement. So it makes Cu₂O unstable against CuO and Cu, though the real one is stable."], "caution": "Some of these results are doubtful; see the notes after them.", "structure": {"cell": {"a": 3.926, "c": 13.37}, "sites": [["Ba", "1a", 0, 0, 0], ["Ba", "2g", 0, 0, 0.2836], ["Cu", "2h", 0.5, 0.5, 0.1452], ["Hg", "1d", 0.5, 0.5, 0.5], ["O", "2h", 0.5, 0.5, 0.3522], ["O", "4i", 0, 0.5, 0.1448]], "relaxed_in": "r²SCAN", "starting_structure": "a calculated one from the Alexandria database"}, "values": {"magnetic_order": "antiferromagnetic", "kind_of_order_is_decided_in_this_method": true, "net_moment_μB_per_formula_unit": 0.0, "site_moments_μB": {"Cu": [0.47, -0.47]}, "with_spin_orbit": {"sizes_of_spin_moments_μB": {"Cu": 0.47}}, "without_it_on_the_same_k_points": {"sizes_of_spin_moments_μB": {"Cu": 0.47}}, "list_of_orders": [{"order": "the ground state's order (spins opposed in all of the Cu–Cu pairs at 3.88 Å, all at 3.92 Å and all at 9.53 Å)", "energy_meV_per_magnetic_atom": -30}, {"order": "spins opposed in all of the Cu–Cu pairs at 3.88 Å, all at 3.92 Å and none at 9.53 Å", "energy_meV_per_magnetic_atom": -30}, {"order": "spins opposed in none of the Cu–Cu pairs at 3.88 Å, all at 3.92 Å and all at 9.53 Å", "energy_meV_per_magnetic_atom": -29}, {"order": "spins opposed in none of the Cu–Cu pairs at 3.88 Å, all at 3.92 Å and none at 9.53 Å", "energy_meV_per_magnetic_atom": -29}, {"order": "parallel spins (0.1 μB on Cu)", "energy_meV_per_magnetic_atom": 0}]}, "ground_state": {"method": "r²SCAN", "program": "dft", "energy_above_hull_meV_per_atom": 20}, "notes_on_the_results": {"notes": ["By their coarse meshes of k-points, the list's energies can be several meV off.", "Spins are opposed in all of the Cu–Cu pairs at 3.88 Å and in all at 3.93 Å. The spins form (112) layers 1.1 to 1.5 Å apart, two up and two down. The pairs that O bridges at over 140° are Cu–O–Cu at 3.93 Å (180°), all opposed.", "This is the lowest state found from 15 collinear starts. The list's distances and energies, per Cu, are from rougher runs with fewer k-points, on the structure relaxed from parallel spins. With the two compared states relaxed and with the full k-points, this state lies 35 meV per Cu below the state without moments. In the list, the state at 0 is a metal.", "Without a U, the gap in r²SCAN of a compound with moments on an open d shell can be several times too narrow."]}}